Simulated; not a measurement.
{"formula": "Ba2ErInS5", "space_group": "Cmc2_1", "property": "refractive index and optical absorption", "method": {"name": "r²SCAN+rVV10 by independent particles, moved to HSE06's gap, without excitons, local fields, phonons or spin–orbit coupling", "program": "our DFT code", "known_error": "We have no test with 4f electrons held in the core, and in our tests on 54 other crystals with direct gaps over 1.2 eV, it missed the refractive index measured below the gap by 3% on average."}, "notes": ["The 4f electrons of Er are held in the core, so every transition from or to them is missing, and the real crystal can absorb light below these onsets.", "Spin–orbit coupling, which is left out, may lower the onsets.", "The onsets share the error of HSE06's gap. In our tests on six semiconductors with 4f electrons in the core, HSE06's gap was narrower than the measured one, mostly an edge of absorption, by 0.35 eV on average and by up to 0.6.", "The remaining notes are on the crystal's structure and ground state.", "Er is calculated as trivalent, with its 4f electrons held in the core, so their moment and levels are left out. Its PAW file is pslibrary's, regenerated with an added f projector that was set by agreement with VASP.", "The gap in r²SCAN+rVV10 is usually too narrow, but the 4f levels that are left out, above all Pr's and Tb's, can really lie inside a wide gap, and make the real one narrower still."], "structure": {"cell": {"a": 4.098, "b": 17.943, "c": 12.866}, "sites": [["Ba", "4a", 0, 0.1156, 0], ["Ba", "4a", 0, 0.1347, 0.3709], ["Er", "4a", 0, 0.2121, 0.6645], ["In", "4a", 0, 0.4508, 0.2407], ["S", "4a", 0, 0.052, 0.6312], ["S", "4a", 0, 0.2895, 0.0287], ["S", "4a", 0, 0.3145, 0.3076], ["S", "4a", 0, 0.3566, 0.6822], ["S", "4a", 0, 0.4947, 0.911]], "relaxed_in": "r²SCAN+rVV10", "starting_structure": "a calculated one from the Alexandria database"}, "values": {"refractive_index_at_long_wavelengths": 2.31, "electronic_permittivity": 5.34, "refractive_index_at_589_nm": 2.43, "refractive_index_at_589_nm_by_polarisation": {"along a": 2.45, "along b": 2.4, "along c": 2.44}, "birefringence_at_long_wavelengths": 0.04, "birefringence_at_589_nm": 0.051, "abbe_number": 13, "onset_of_direct_absorption_at_1_per_μm_eV": 2.85, "onset_above_band_gap_eV": 0.1, "onset_of_direct_absorption_at_10_per_μm_eV": 3.94, "direct_absorption_at_589_nm_per_μm": 0, "efficiency_of_an_ideal_solar_cell_0.5_μm_thick_by_direct_absorption_percent": 6.2}, "ground_state": {"method": "r²SCAN+rVV10", "program": "our DFT code", "energy_above_hull_meV_per_atom": 5, "magnetic_order_without_4f_moments": "none"}, "notes_on_the_results": {"notes": ["Every transition is moved up by 0.58 eV, which makes the least direct gap 2.75 eV, as in HSE06. That is also its band gap.", "The transition across r²SCAN+rVV10's least direct gap, at Γ, is allowed: its Kane energy 2|p|²/m is 1.17 eV, as a mean over polarisations (0.00 along a, 3.5 along b and 0.00 along c). Another strong transition lies only 0.09 eV higher, and isn't counted.", "Some polarisation reaches 1 per μm at 2.77 eV, and at 2.91 eV all of them do, a spread of 0.13 eV. By axis, it is first reached at 2.89 eV along a, 2.77 eV along b and 2.91 eV along c.", "Up to 10 eV, the mean ε₂, smoothed by 0.1 eV, has a peak of 8.2 at 7.1 eV.", "Sunlight (AM1.5G) offers 3.5 mA/cm² above the band gap of 2.75 eV, of which a film 500 nm thick on a mirror, with no reflection at its front, absorbs 2.8. With only the radiative loss of a perfect absorber with that gap, a film's efficiency would be 6.2%."]}, "run_times": {"this_property": ["Our DFT code, HSE06 single point with band energies (18 atoms, 20 k-points, bands at 2 k-points): 4.6 min on 16 vCPUs (Intel Xeon).", "Our DFT code, r²SCAN+rVV10 single point with independent-particle optics (18 atoms, 40 k-points, 20-point k-mesh for the optics, 190 bands, k·p interpolation between the k-points): 3.9 min on 4 vCPUs (Intel Xeon).", "Our DFT code, r²SCAN+rVV10 single point with independent-particle optics (18 atoms, 40 k-points, 1 k-point for the optics, 63 empty bands): 95 s on 4 vCPUs (Intel Xeon).", "Together these used 95 vCPU-minutes."]}}